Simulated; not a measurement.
{"formula": "TaCoRu", "space_group": "P6_3/mmc", "property": "relaxed structure and formation energy", "method": {"name": "r²SCAN", "program": "dft", "known_error": "On magnetic metals in our tests, it missed measured formation enthalpies by 0.08 eV per atom and volumes by 2% on average. Its competing phases and elements may have used any of our builds. Put on one zero, their energies agreed within 0.13 meV per atom in nine of ten, but about one magnetic run in fifty ended in another state."}, "notes": ["A learned potential took the relaxation's first steps, and DFT finished it. No distortion of lower symmetry was looked for, except any that an order of spins or orbitals brings, so the crystal may be unstable against one.", "The values with spin–orbit coupling rest on a further run, with no atom moved and the spins started along c. All the others leave it out.", "The hull is built from a list of measured and predicted phases of these elements, in the same method. Most of those were relaxed by a learned potential and then loosely by DFT, which in a few left the potential's cell as it was.", "In our tests the cohesive energies of 22 transition metals missed by 0.4 eV per atom on average, and a compound carries its elements' errors in proportion.", "The states at the Fermi level are averaged over about 0.1 eV.", "The formation energy is relative to bcc Ta, ferromagnetic fcc Co (lower in r²SCAN than its usual form) and hcp Ru.", "Our list of phases has no other structure of this formula, so none was compared.", "r²SCAN puts the magnetic metals Cr, Fe and Co too low in energy beside many of their compounds, so one that has been made can seem unstable, most of all where that element is among its competing phases. In our tests, the formation energies of CoSb, Co₂P, Zr₂Co, HfCo₂, FeGe, FeSi and Cr₃Si lay about 0.1 to 0.2 eV per atom above measured ones, but those of Pt's alloys with Cr or Fe (CrPt₃, FePt, FePt₃ and Fe₃Pt) lay about as far below."], "caution": "Some of these results are doubtful; see the notes after them.", "structure": {"cell": {"a": 4.226, "c": 5.279}, "sites": [["Ta", "2c", "1/3", "2/3", 0.25], ["Co", "2d", "1/3", "2/3", 0.75], ["Ru", "2a", 0, 0, 0]], "relaxed_in": "r²SCAN", "before_relaxation": {"source": "a calculated one from the Alexandria database", "space_group": "P6_3/mmc", "cell": {"a": 4.256, "c": 5.334}, "sites": [["Ta", "2c", "1/3", "2/3", 0.25], ["Co", "2d", "1/3", "2/3", 0.75], ["Ru", "2a", 0, 0, 0]]}}, "values": {"formation_energy_eV_per_atom": -0.231, "energy_above_hull_meV_per_atom": 55, "cohesive_energy_eV_per_atom": 6.56, "band_gap_eV": 0.0, "states_at_fermi_level_per_eV_per_atom": 0.61, "unenhanced_sommerfeld_coefficient_mJ_per_K2_per_mol_of_atoms": 1.44, "density_g_per_cm3": 13.87, "volume_Å3_per_atom": 13.61, "magnetic_order": "antiferromagnetic", "kind_of_order_is_decided_in_this_method": false, "net_moment_μB_per_formula_unit": 0.0, "formation_energy_with_spin_orbit_eV_per_atom": -0.239, "band_gap_with_spin_orbit_eV": 0.0, "states_at_fermi_level_with_spin_orbit_per_eV_per_atom": 0.55, "dimensions_of_bonding": 3, "is_polar": false, "nearest_neighbours_Å": {"Ta–Co": 2.44, "Ru–Ru": 2.64}, "neighbours": {"Ta": "5 Co (3 at 2.44 and 2 at 2.64 Å) and 6 Ru at 2.77 Å", "Co": "5 Ta (3 at 2.44 and 2 at 2.64 Å) and 6 Ru at 2.77 Å", "Ru": "2 Ru at 2.64 Å, 6 Ta at 2.77 Å and 6 Co at 2.77 Å"}, "shortest_distances_of_other_pairs_Å": {"Ta–Ta": 3.59, "Co–Co": 3.59}, "lowest_mixture_of_other_formulas": [{"formula": "TaRu", "space_group": "P2/m", "share_of_atoms": 0.667, "formation_energy_eV_per_atom": -0.429, "structure_is_from": "our own calculations"}, {"formula": "Co", "share_of_atoms": 0.333}], "energy_above_that_mixture_meV_per_atom": 55}, "notes_on_the_results": {"notes": ["The relaxed crystal is itself among the listed phases, one from Alexandria.", "The magnetic order is undecided, since the lowest states are too close to rank with confidence. DFT often gives a metal weak moments that the real one lacks, so this one's may not be real."]}, "run_times": {"relaxation_and_ground_state": ["The learned potential PET-OMat, first guess at the structure, which DFT may not use (6 atoms): 7 s on 4 vCPUs (AMD EPYC).", "r²SCAN single point, 9 runs: from 7 s (6 atoms, 648 k-points, light settings) to 40 s (6 atoms, 1,440 k-points, spin-polarised) on 4 vCPUs (AMD EPYC), summing to 2.9 min.", "r²SCAN single point, 3 runs (12 atoms, spin-polarised, light settings): from 19 s (400 k-points) to 29 s (432 k-points) on 16 vCPUs (AMD EPYC), summing to 73 s.", "r²SCAN relaxation (6 atoms, 567 k-points, spin-polarised, 5 steps): 22 s on 4 vCPUs (AMD EPYC).", "r²SCAN relaxation (6 atoms, 1,440 k-points, spin-polarised, 4 steps): 11 s on 16 vCPUs (AMD EPYC).", "r²SCAN single point with band energies (6 atoms, 1,440 k-points, bands at 228 k-points, spin-polarised): 20 s on 16 vCPUs (AMD EPYC).", "r²SCAN single point with density of states (6 atoms, 294 k-points, 2,352-point k-mesh for the density of states, spin-polarised): 31 s on 4 vCPUs (AMD EPYC).", "r²SCAN+SOC single point with density of states (6 atoms, 294 k-points, 2,352-point k-mesh for the density of states): 22 s on 16 vCPUs (AMD EPYC).", "Together these used 49 vCPU-minutes."]}}